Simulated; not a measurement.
{"material": "amorphous SiO₂/largely crystalline HfO₂ with an oxide layer of 50% Gd and 50% Zr", "family": "dipole layers between amorphous silica and largely crystalline hafnia", "design": {"dopant": "Gd", "codopant": "Zr", "share": 50}, "added_cations_1e14_per_cm2": {"Gd": 3.63, "Zr": 3.63}, "method": "Learned potentials made this structure. NEP89 quenched the two films, and PET-MAD relaxed them, and then, with every mass set to 25 u, melted the middle of the stack at 5000 K, held it at 3200 K for 4.5 ps, cooled it to 1400 K in 9 ps and then to 100 K, and relaxed it. r²SCAN in VASP at 420 eV (PAW, Γ point, dipole correction) then relaxed it for up to 12 steps, towards 0.12 eV/Å. Atoms tagged 0 stayed where the potentials put them, and those tagged 2 moved as one body. A threshold shift is the vacuum step of a blank, which is the same stack with a layer of HfO₂, less this stack's. The learned potential is poor for open 4f shells, so it melted Y in place of Gd, and only the DFT relaxation tells the two apart. There Gd is trivalent, with its 4f electrons held in the core, so their levels are left out of the gap. Our DFT code has no PAW file of Eu, Gd or Yb with 4f in the core, so VASP calculated these cells. The undoped ones are our DFT code's.", "check_against_measurements": "This method missed its check: for six elements, differences between mean shifts were 0.32 V off, where 0.25 was allowed and predicting no change gives 0.44. That supports a large change's direction, and not its size. The other quantities are unchecked. Measured with Gd alone, in other stacks: about −0.35 V from a cap of unknown dose, though +0.11 V without the gate's silicon overlayer (Caraveo-Frescas et al., Applied Physics Letters, 2012). No measured shift was compared for Zr.", "limits": "There is no silicon channel, gate metal or fixed charge, and the layer was put at the interface by hand. The potentials have no explicit long-range electrostatics. PET-MAD's energies favour large dipoles more than r²SCAN's do, so it probably exaggerates differences between layers. The slab's free faces can set its gap. The melt's height is fixed by an assumed volume for each oxide, which the added thickness mostly repeats.", "note": "This is one small glass. Its step scatters from glass to glass by 0.6 to 1.2 V, depending on the layer, so only the mean of many is a prediction. A state's shares are of its weight inside VASP's PAW spheres, and another division would give other shares.", "zero_of_the_shifts": "The blank only adds HfO₂ to HfO₂, which should shift nothing, yet its vacuum step lies 0.26 ± 0.05 V from that of the stack with no layer, for an unknown cause. So the zero of these shifts is unsure by about that much, and those from the blank were mostly more negative than the measured ones. This layer's mean shift is negative from the blank and positive from the stack with no layer, so the calculation doesn't show which way it moves a threshold.", "threshold_shift_of_all_cells_V": {"mean": -0.202, "standard_error": 0.063, "cells": 128, "mean_from_the_stack_with_no_layer": 0.063}, "r2SCAN": {"vacuum_step_hafnia_less_silica_eV": 0.293, "slab_gap_eV": 3.599, "highest_filled_state_shares": {"O": 0.93, "Si": 0.0, "Hf": 0.07, "Zr": 0.0, "Gd": 0.0}, "lowest_empty_state_shares": {"O": 0.33, "Si": 0.11, "Hf": 0.03, "Zr": 0.42, "Gd": 0.11}, "threshold_shift_V": -2.199, "largest_force_left_eV_per_angstrom": 0.615, "dopants": {"Gd": {"effective_coordination_number": 5.12, "oxygen_bond_angstrom": 2.275, "share_of_its_oxygens_on_Si": 0.37, "share_of_its_oxygens_on_Hf": 0.68}, "Zr": {"effective_coordination_number": 4.7, "oxygen_bond_angstrom": 2.053, "share_of_its_oxygens_on_Si": 0.5, "share_of_its_oxygens_on_Hf": 0.39}}, "Si_O_Si_bridges": 42, "oxygens_on_one_Si": 12, "O_O_bonds": 0}, "structure_from_the_learned_potentials": {"cell_angstrom": [10.5, 10.5, 29.0], "elements": "O O O O O Si O Si O O O O Si O Si O Si O Si O O O O Si O Si Si Si O Si O O O Si O Si Si O Si Si O O Si O O Si O Si O O O O O O O Si Si O O O O Si O O O O O O Si O O Si O Hf O O O O Hf Hf O O Hf O O Hf O O Hf O Hf O O O O O Hf O Hf O O O O O O O Hf O O O Hf Hf Hf O O Hf O Hf Hf O O O Hf Hf Hf O O O O O O Hf Hf Hf O O Hf O O O O O O Hf Zr Zr O O Gd Gd O Zr Gd O O O Zr O O O O O O Gd O O", "tags": "0001011101010110011000000001011011100000001011011100110001011111101111011222212112112211212122221211222212212112211212122211112221121112111112121111111111111111111111", "positions_angstrom": [[1.98, 3.914, 7.791], [7.871, 2.614, 7.909], [5.545, 5.747, 6.413], [5.091, 7.977, 10.273], [4.013, 0.08, 5.833], [2.862, 1.987, 11.183], [5.555, 4.836, 10.6], [2.567, 5.743, 11.729], [9.98, 6.447, 5.031], [6.698, 3.093, 12.604], [4.756, 4.007, 8.181], [4.576, 0.01, 14.617], [0.583, 4.335, 8.521], [7.117, 9.526, 9.832], [6.124, 0.152, 15.319], [0.914, 9.46, 8.771], [7.845, 2.907, 6.294], [3.059, 5.27, 10.235], [2.102, 10.414, 9.318], [8.814, 4.104, 5.773], [8.344, 1.584, 5.459], [6.611, 7.559, 8.09], [1.002, 4.284, 5.378], [5.262, 9.753, 6.449], [1.362, 9.98, 6.257], [8.335, 0.04, 5.981], [10.143, 5.045, 5.872], [2.014, 2.184, 13.83], [5.351, 8.254, 5.826], [3.768, 4.56, 14.405], [7.874, 5.892, 15.941], [2.798, 0.661, 8.085], [1.09, 5.58, 12.393], [8.338, 10.236, 10.662], [1.876, 2.74, 12.27], [9.176, 7.733, 5.67], [5.084, 4.227, 6.611], [10.095, 8.07, 6.967], [2.203, 3.553, 6.203], [0.196, 9.522, 7.322], [6.27, 3.27, 6.043], [4.989, 9.603, 8.036], [3.81, 0.123, 13.182], [9.394, 0.018, 7.236], [9.041, 0.772, 9.616], [4.318, 4.293, 9.738], [2.123, 1.965, 5.898], [3.795, 8.45, 11.109], [9.403, 9.288, 11.368], [2.307, 0.55, 13.698], [6.756, 10.362, 6.32], [8.835, 9.25, 5.052], [4.084, 9.186, 12.525], [6.433, 6.847, 13.39], [10.26, 2.956, 8.694], [2.582, 0.539, 6.485], [6.294, 7.138, 6.543], [3.073, 9.439, 10.107], [7.734, 7.048, 5.862], [3.291, 2.97, 14.417], [8.344, 3.078, 10.442], [7.912, 2.392, 11.887], [9.32, 2.661, 12.706], [2.668, 7.385, 11.616], [1.771, 1.043, 10.431], [10.331, 5.324, 7.474], [4.051, 1.215, 12.019], [0.388, 4.932, 9.995], [8.882, 2.287, 9.106], [3.7, 2.849, 10.159], [3.7, 4.014, 5.795], [5.955, 8.696, 9.062], [7.506, 10.41, 18.834], [1.906, 7.387, 22.441], [5.404, 0.704, 23.969], [0.156, 1.018, 22.142], [5.402, 3.511, 23.906], [3.185, 5.289, 18.764], [8.907, 2.137, 22.436], [5.455, 0.975, 18.673], [1.914, 10.121, 20.147], [1.904, 0.704, 23.964], [3.726, 3.638, 19.789], [3.592, 10.377, 18.411], [5.407, 8.764, 23.915], [5.407, 7.388, 22.445], [3.78, 7.896, 17.901], [1.778, 0.252, 16.77], [3.657, 10.053, 23.54], [1.977, 7.596, 20.284], [0.157, 10.055, 23.538], [8.305, 5.275, 12.003], [3.655, 1.019, 22.148], [8.906, 5.952, 23.966], [5.401, 5.951, 23.968], [7.16, 8.796, 21.963], [1.874, 1.132, 18.769], [0.155, 6.271, 22.146], [8.908, 1.288, 18.412], [5.274, 7.564, 20.3], [1.904, 5.951, 23.962], [3.655, 6.271, 22.146], [1.902, 3.511, 23.901], [7.155, 6.272, 22.153], [7.7, 0.77, 11.81], [3.649, 3.541, 21.951], [0.153, 4.8, 23.531], [5.372, 10.035, 20.063], [0.155, 8.791, 21.96], [7.143, 9.587, 14.684], [0.151, 3.496, 16.386], [3.652, 4.801, 23.532], [5.404, 2.137, 22.439], [2.839, 5.316, 15.461], [8.7, 2.264, 20.203], [7.157, 10.054, 23.544], [5.451, 2.309, 20.271], [1.904, 2.136, 22.433], [7.034, 8.722, 19.822], [1.909, 8.762, 23.91], [8.904, 3.513, 23.905], [0.15, 3.542, 21.948], [0.044, 9.427, 16.427], [5.132, 6.238, 18.549], [0.33, 8.737, 19.866], [10.396, 10.415, 18.765], [7.154, 3.545, 21.953], [7.156, 1.022, 22.155], [8.907, 8.763, 23.918], [1.946, 8.348, 15.857], [3.755, 2.288, 18.283], [7.154, 4.802, 23.537], [7.211, 3.654, 19.802], [3.603, 8.906, 19.89], [8.928, 7.936, 20.208], [8.91, 0.705, 23.966], [8.83, 6.522, 17.594], [2.087, 2.445, 20.27], [5.506, 4.823, 19.943], [8.245, 4.928, 18.719], [0.314, 2.411, 17.998], [3.664, 8.795, 21.959], [6.998, 2.408, 18.081], [8.907, 7.39, 22.446], [9.989, 4.475, 11.738], [3.374, 9.585, 16.539], [6.754, 1.608, 15.144], [5.513, 10.363, 16.806], [2.033, 6.456, 17.187], [0.243, 8.473, 12.809], [3.662, 5.168, 12.818], [7.814, 7.537, 14.659], [8.939, 1.146, 14.528], [9.292, 0.546, 16.53], [0.076, 5.381, 16.946], [10.312, 9.839, 14.428], [6.271, 5.105, 12.466], [9.418, 7.229, 13.668], [6.955, 7.369, 18.31], [8.926, 8.214, 16.379], [0.717, 2.444, 14.715], [0.294, 7.806, 18.036], [5.47, 5.003, 17.171], [6.781, 3.823, 16.065], [8.885, 3.129, 15.844], [5.389, 4.512, 14.428]]}, "structure_after_r2SCAN": {"cell_angstrom": [10.5, 10.5, 29.0], "elements": "O O O O O Si O Si O O O O Si O Si O Si O Si O O O O Si O Si Si Si O Si O O O Si O Si Si O Si Si O O Si O O Si O Si O O O O O O O Si Si O O O O Si O O O O O O Si O O Si O Hf O O O O Hf Hf O O Hf O O Hf O O Hf O Hf O O O O O Hf O Hf O O O O O O O Hf O O O Hf Hf Hf O O Hf O Hf Hf O O O Hf Hf Hf O O O O O O Hf Hf Hf O O Hf O O O O O O Hf Zr Zr O O Gd Gd O Zr Gd O O O Zr O O O O O O Gd O O", "tags": "0001011101010110011000000001011011100000001011011100110001011111101111011222212112112211212122221211222212212112211212122211112221121112111112121111111111111111111111", "positions_angstrom": [[1.98, 3.914, 7.791], [7.871, 2.614, 7.909], [5.545, 5.747, 6.413], [5.061, 7.868, 10.153], [4.013, 0.08, 5.833], [3.582, 1.646, 11.124], [5.683, 4.98, 10.602], [2.765, 5.261, 11.864], [9.98, 6.447, 5.031], [6.72, 3.19, 12.593], [4.756, 4.007, 8.181], [5.556, -0.349, 14.231], [0.583, 4.335, 8.521], [7.062, 9.542, 9.86], [7.005, 0.092, 15.005], [0.914, 9.46, 8.771], [7.845, 2.907, 6.294], [3.134, 4.62, 10.409], [2.194, 10.304, 9.328], [8.814, 4.104, 5.773], [8.344, 1.584, 5.459], [6.611, 7.559, 8.09], [1.002, 4.284, 5.378], [5.262, 9.753, 6.449], [1.362, 9.98, 6.257], [8.335, 0.04, 5.981], [10.143, 5.045, 5.872], [2.851, 1.954, 13.871], [5.351, 8.254, 5.826], [4.225, 4.344, 14.549], [8.733, 5.886, 15.64], [2.798, 0.661, 8.085], [1.37, 4.908, 12.551], [8.291, 10.303, 10.64], [2.89, 2.476, 12.322], [9.176, 7.733, 5.67], [5.084, 4.227, 6.611], [10.095, 8.07, 6.967], [2.203, 3.553, 6.203], [0.196, 9.522, 7.322], [6.27, 3.27, 6.043], [4.989, 9.603, 8.036], [4.438, -0.32, 13.062], [9.394, 0.018, 7.236], [8.988, 0.806, 9.565], [4.597, 4.098, 9.808], [2.123, 1.965, 5.898], [3.766, 8.096, 11.067], [9.406, 9.36, 11.258], [3.154, 0.349, 13.828], [6.756, 10.362, 6.32], [8.835, 9.25, 5.052], [4.118, 8.685, 12.534], [6.867, 6.994, 13.39], [10.26, 2.956, 8.694], [2.582, 0.539, 6.485], [6.294, 7.138, 6.543], [2.82, 9.078, 10.205], [7.734, 7.048, 5.862], [4.099, 2.698, 14.57], [8.358, 3.128, 10.467], [7.946, 2.443, 11.948], [9.425, 2.743, 12.66], [2.754, 6.896, 11.5], [2.224, 0.962, 10.476], [10.331, 5.324, 7.474], [4.653, 0.543, 11.721], [0.42, 5.021, 9.97], [8.861, 2.34, 9.135], [4.524, 2.484, 10.156], [3.7, 4.014, 5.795], [5.957, 8.69, 9.057], [8.503, 10.59, 18.568], [2.904, 7.549, 22.199], [6.401, 0.866, 23.726], [1.153, 1.18, 21.9], [6.4, 3.673, 23.664], [4.188, 5.411, 18.663], [9.904, 2.299, 22.194], [6.433, 1.094, 18.407], [2.958, 10.247, 19.952], [2.901, 0.867, 23.722], [4.733, 3.717, 19.574], [4.57, 10.506, 18.181], [6.405, 8.926, 23.673], [6.405, 7.55, 22.203], [4.757, 7.988, 17.763], [2.639, 0.103, 16.648], [4.654, 10.215, 23.298], [2.916, 7.752, 19.979], [1.155, 10.217, 23.296], [8.341, 5.305, 12.059], [4.653, 1.181, 21.906], [9.904, 6.114, 23.724], [6.399, 6.113, 23.726], [8.158, 8.958, 21.721], [2.833, 1.226, 18.56], [1.153, 6.433, 21.904], [9.931, 1.474, 18.129], [6.305, 7.724, 20.091], [2.902, 6.113, 23.72], [4.653, 6.434, 21.904], [2.9, 3.674, 23.659], [8.153, 6.434, 21.911], [7.7, 0.837, 11.778], [4.647, 3.703, 21.709], [1.151, 4.962, 23.289], [6.367, 10.167, 19.791], [1.153, 8.954, 21.718], [8.114, 9.544, 14.501], [1.156, 3.715, 16.157], [4.65, 4.963, 23.29], [6.402, 2.299, 22.197], [3.091, 4.82, 15.602], [9.687, 2.453, 19.913], [8.155, 10.216, 23.302], [6.446, 2.408, 20.035], [2.902, 2.298, 22.19], [8.042, 8.908, 19.577], [2.907, 8.924, 23.668], [9.902, 3.675, 23.663], [1.148, 3.704, 21.706], [1.045, 9.304, 15.978], [6.128, 6.363, 18.43], [1.275, 8.988, 19.668], [11.344, 10.817, 18.93], [8.152, 3.708, 21.711], [8.154, 1.184, 21.913], [9.905, 8.926, 23.676], [2.922, 8.23, 15.692], [4.787, 2.417, 18.034], [8.152, 4.964, 23.295], [8.149, 3.742, 19.579], [4.597, 9.056, 19.678], [9.904, 8.12, 19.991], [9.908, 0.867, 23.724], [9.644, 6.62, 17.312], [3.092, 2.555, 20.029], [6.475, 4.937, 19.772], [9.007, 5.089, 18.446], [1.436, 2.531, 17.645], [4.662, 8.957, 21.716], [7.904, 2.539, 17.836], [9.905, 7.553, 22.204], [10.044, 4.566, 11.735], [4.318, 9.542, 16.384], [7.59, 1.578, 14.817], [6.383, 10.451, 16.506], [2.833, 6.559, 17.331], [0.709, 8.639, 12.208], [3.952, 4.998, 12.985], [8.625, 7.46, 14.293], [9.834, 1.19, 14.47], [10.337, 0.364, 16.408], [0.866, 5.497, 16.963], [11.155, 9.793, 14.014], [6.386, 5.232, 12.547], [10.091, 7.087, 13.017], [7.904, 7.593, 18.037], [9.959, 8.059, 15.84], [1.457, 2.346, 14.544], [1.118, 8.098, 17.796], [6.391, 5.179, 17.003], [7.612, 3.852, 15.901], [9.83, 3.088, 15.877], [5.803, 4.68, 14.549]]}, "run_times": ["melt and quench of 2 cells with the learned potential PET-MAD, 64 runs (166 atoms): 2,068 to 4,930 s each on 4 vCPUs (AMD EPYC, Intel Xeon).", "r²SCAN relaxation in VASP, 128 runs (166 atoms): 1,004 to 11,550 s each on 16 vCPUs (AMD EPYC, Intel Xeon).", "HSE06 single point in VASP, 4 runs (166 atoms): 1,607 to 2,056 s each on 16 vCPUs (AMD EPYC, Intel Xeon)."]}